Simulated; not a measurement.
{"formula": "AuSn3As", "space_group": "C2/m", "property": "optical response and colour of a metal", "method": {"name": "r²SCAN+rVV10", "program": "dft", "known_error": "In our tests on 21 metals, its reflectance near 633 nm missed the measured one by 4 percentage points in the median, but by 19 to 28 in copper, TiN and AuAl₂, and in an earlier test by 38 in VN."}, "notes": ["The spectrum is that of independent particles, without local fields or spin–orbit coupling. The free electrons' damping isn't calculated, but taken as 0.1 eV. The transitions between bands are smeared by 0.1 eV, and their lifetimes, which would smooth peaks and dips, are left out.", "A reflectance is a flat surface's at normal incidence, and the colour is that of its mirror reflection in daylight. They and ε are means over polarisations. The film is free-standing and has that mean ε, and the sunlight is AM1.5G. The sphere is far smaller than the wavelength, and a value for a range is a mean over photon energy. The dip is the lowest clear local minimum from 390 to 750 nm, and its place is only rough.", "r²SCAN+rVV10 puts the filled d bands of Au too high, so any transitions from them begin too low, in a true metal by some tenths of an eV.", "The lowest plasmon is taken as the first energy at which ε₁ rises through zero with an ε₂ under 2, or under 5 if that zero is sharp. The strongest peak of energy loss can lie far higher. Over 8 eV ε₁ often grazes zero, so the plasmon can be many eV wide, and another zero could have counted. Its energy hasn't been tested against measurement."], "structure": {"cell": {"a": 17.735, "b": 4.035, "c": 8.647, "beta": 116.48}, "sites": [["Au", "4i", 0.135, 0, 0.3323], ["Sn", "4i", 0.0205, 0, 0.6801], ["Sn", "4i", 0.3034, 0, 0.4195], ["Sn", "4i", 0.4088, 0, 0.9005], ["As", "4i", 0.3702, 0, 0.1772]], "relaxed_in": "r²SCAN+rVV10", "starting_structure": "a calculated one from the Alexandria database"}, "values": {"unscreened_plasma_energy_of_free_electrons_eV": 3.96, "least_unscreened_plasma_energy_over_polarisations_eV": 2.7, "polarisation_of_plasmon_and_onset": "in the direction in which the crystal conducts best", "lowest_plasmon_eV": 13.01, "interband_onset_eV": null, "reflectance_percent": {"450 nm": 51, "550 nm": 53, "633 nm": 54, "650 nm": 55}, "permittivity_at_633_nm": {"ε1": -0.74, "ε2": 21}, "dip_in_reflectance": {"wavelength_nm": 450, "reflectance_percent": 51}, "interband_ε2": {"0.5 eV": 52, "0.75 eV": 38, "1 eV": 29, "1.25 eV": 30, "1.5 eV": 27, "2 eV": 21, "3 eV": 16, "5 eV": 7.0}, "plasmonic_quality_−ε1/ε2_at_633_nm": 0.04, "colour_CIELAB": {"L*": 78, "a*": 1, "b*": 2, "C*": 2}, "sunlight_absorbed_by_an_opaque_piece_percent": 42, "daylight_through_a_10_nm_film_percent": 22, "width_of_hyperbolic_range_eV": 0.0, "absorption_of_a_small_sphere_in_water_um2_per_um3": {"400 to 700 nm": 14, "700 to 1350 nm": 5.2}, "mean_interband_ε2_from_800_to_2500_nm": 34}, "ground_state": {"method": "r²SCAN+rVV10", "program": "dft", "energy_above_hull_meV_per_atom": 66, "magnetic_order": "none"}, "notes_on_the_results": {"notes": ["The free electrons' plasma energy is 3.96 eV (4.7 at 19° from c, 4.2 along b and 2.7 at 46° from a). The plasmon is given for light polarised in the direction in which the crystal conducts best. With the transitions between bands, the lowest plasmon lies at 13.01 eV, where that polarisation's ε₁ rises through zero and ε₂, with the free electrons' part, is 0.67.", "For light polarised in the direction in which the crystal conducts best, the ε₂ of the transitions between bands is already over 1 at 0.3 eV, the lowest energy that is looked at, so no onset is given. A clear window, in which it stays under 1 just above the plasmon, is looked for only where the plasmon lies under 5 eV.", "At 633 nm, by axis, ε is −4.7 + 24i along a, −0.13 + 15i along b and 2.6 + 23i perpendicular to the ab plane. Depending on the polarisation, the reflectance runs from 50 to 59%, a contrast of 10 points by the unrounded values.", "The absorption of a small sphere of it in water has no strong, clear peak between 0.5 and 5 eV, but rises to 86 μm² per μm³ by 5 eV. The sphere's plasmon needs ε₁ near −3.5 and a small ε₂.", "From 0.41 eV to 3.42 eV, ε₁ is negative for one polarisation and positive for another. But to count as hyperbolic it has to be larger in size than ε₂ in both, and no such range is 0.05 eV wide. Within that stretch it comes nearest at 0.76 eV, where ε is −17 + 36i along b and 12 + 36i perpendicular to the bc plane."]}, "run_times": {"this_property": ["r²SCAN+rVV10 single point with independent-particle optics (10 atoms, 225 k-points, 154 bands, k·p interpolation between the k-points): 52 s on 16 vCPUs (AMD EPYC)."]}}